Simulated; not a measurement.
{"formula": "Y3Mg2Sb3O14", "space_group": "R-3m", "property": "Seebeck coefficient against doping and temperature", "of": {"carriers": "electrons"}, "method": {"name": "Boltzmann equation at a constant relaxation time, on r²SCAN's bands with spin–orbit coupling", "program": "The DFT code and BoltzTraP2 26.3.1", "known_error": "In our only tests with gaps over 1 eV in r²SCAN, on three oxides and TiCoSb, whose gaps reach 2.2 eV, it fell short of all 14 measured coefficients, typically by a third."}, "notes": ["BoltzTraP2 interpolated the bands from 114 k-points that symmetry leaves distinct, and misses further points near the edges by about 3 meV.", "Each mass is that of one parabolic band with as many electrons and the same conductivity or Seebeck coefficient.", "The values without an axis are for grains of all orientations side by side.", "While one sign of carrier conducts, the coefficient depends on how the relaxation time changes with energy, and not on its length. The second set of values has scattering in proportion to the density of states, which in doped crystals missed measurements by more, nearly always falling short, and sometimes had the wrong sign.", "The highest power factor is sought among the dopings of 10¹⁷ to 10²¹ per cm³ that give the coefficient the carriers' own sign, and leave the Fermi level within 0.5 eV of the gap.", "Doping only moves the Fermi level in the static crystal's bands, which is crude at 10²¹ per cm³. Phonon drag and polarons are left out, and whether the crystal can be so doped or so heated isn't calculated.", "The remaining notes are on the crystal's structure and ground state.", "The gap in r²SCAN is typically 20 to 30% too narrow, by our tests."], "caution": "Some of these results are doubtful; see the notes after them.", "structure": {"cell": {"a": 7.315, "c": 17.252}, "sites": [["Y", "9d", 0.5, 0, 0.5], ["Mg", "3a", 0, 0, 0], ["Mg", "3b", 0, 0, 0.5], ["Sb", "9e", 0.5, 0, 0], ["O", "6c", 0, 0, 0.1168], ["O", "18h", 0.136, 0.864, 0.6891], ["O", "18h", 0.146, 0.854, 0.4444]], "relaxed_in": "r²SCAN", "starting_structure": "a guess, made by putting other elements into another crystal's structure, and relaxing or resizing it with learned potentials"}, "values": {"net_doping_per_cm3": [1e+18, 1e+19, 1e+20, 1e+21], "seebeck_coefficient_microvolt_per_K": {"300 K": [-381, -192, -59, null], "600 K": [-471, -277, -109, null], "900 K": [-526, -330, -150, null]}, "seebeck_coefficient_with_scattering_by_density_of_states_microvolt_per_K": {"300 K": [-330, -149, -34, null], "600 K": [-420, -227, -70, null], "900 K": [-471, -276, -101, null]}, "seebeck_coefficient_by_axis_microvolt_per_K": {"a": {"300 K": [-381, -193, -59, null], "600 K": [-472, -278, -110, null], "900 K": [-527, -331, -151, null]}, "c": {"300 K": [-380, -192, -58, null], "600 K": [-470, -275, -108, null], "900 K": [-523, -327, -147, null]}}, "conductivity_over_relaxation_time_1e18_per_ohm_m_s": {"300 K": [0.066, 0.65, 6.0, null], "600 K": [0.063, 0.62, 5.8, null], "900 K": [0.06, 0.59, 5.6, null]}, "conductivity_over_relaxation_time_by_axis_1e18_per_ohm_m_s": {"a": {"300 K": [0.066, 0.65, 6.1, null], "600 K": [0.063, 0.63, 5.9, null], "900 K": [0.06, 0.6, 5.7, null]}, "c": {"300 K": [0.066, 0.65, 5.9, null], "600 K": [0.062, 0.62, 5.7, null], "900 K": [0.059, 0.58, 5.4, null]}}, "fermi_level_above_the_conduction_band_bottom_eV": {"300 K": [-0.05, 0.02, 0.18, null], "600 K": [-0.15, -0.03, 0.16, null], "900 K": [-0.28, -0.1, 0.14, null]}, "conductivity_mass_in_electron_masses": {"300 K": [0.43, 0.43, 0.47, null], "600 K": [0.45, 0.45, 0.48, null], "900 K": [0.47, 0.47, 0.5, null]}, "seebeck_mass_in_electron_masses": {"300 K": [0.42, 0.42, 0.43, null], "600 K": [0.42, 0.42, 0.43, null], "900 K": [0.43, 0.43, 0.44, null]}, "highest_power_factor_over_relaxation_time_1e10_W_per_m_K2_s": {"300 K": 2.6, "600 K": 7.2, "900 K": 13}, "doping_at_that_power_factor_per_cm3": {"300 K": 2e+19, "600 K": 7e+19, "900 K": 1e+20}, "seebeck_coefficient_at_that_power_factor_microvolt_per_K": {"300 K": -130, "600 K": -135, "900 K": -140}, "gap_of_these_bands_eV": 3.88}, "ground_state": {"method": "r²SCAN", "program": "dft", "energy_above_hull_meV_per_atom": 0, "magnetic_order": "none"}, "notes_on_the_results": {"notes": ["The bands have a gap of 3.88 eV, against a gap of 3.87 eV without spin–orbit coupling.", "Within 0.3 eV of their bottom, the conduction bands have minima at Γ (one valley).", "A null Seebeck coefficient at one doping is where the Fermi level would lie over 0.5 eV beyond the gap, which wasn't calculated."]}, "run_times": {"this_property": ["r²SCAN+SOC single point with band energies, 3 runs (22 atoms, 50 k-points): from 16 s (bands at 19 k-points) to 48 s (bands at 105 k-points) on 16 vCPUs (AMD EPYC), summing to 83 s.", "BoltzTraP2, band interpolation and Boltzmann transport (22 atoms, 16 bands, 114 irreducible k-points): 6 s on 4 vCPUs (AMD EPYC).", "BoltzTraP2, band interpolation and search for valleys (22 atoms, 16 bands, 114 irreducible k-points): 3 s on 4 vCPUs (AMD EPYC).", "Together these used 23 vCPU-minutes."]}}